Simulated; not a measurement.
{"formula": "Sc2CI2", "space_group": "P-3m1", "property": "refractive index and optical absorption", "method": {"name": "r²SCAN+rVV10 by independent particles, moved to HSE06's gap, without excitons, local fields, phonons or spin–orbit coupling", "program": "dft", "known_error": "In our tests on 54 crystals with direct gaps over 1.2 eV, it missed the refractive index measured below the gap by 3% on average, while Abbe numbers were about a quarter too high, and absorption near the edge was often only half the measured."}, "notes": ["Local fields would lower the index and the absorption most for light polarised perpendicular to its layers. In our tests on four layered semiconductors, that index less the one within the layers was 0.2 to 0.6 too high, so a large birefringence may be half the real one, and a small one many times too small or of the wrong sign. If p, d or f levels of I form a band edge, spin–orbit coupling mixes them, which can shrink the spread between polarisations.", "The remaining notes are on the crystal's structure and ground state.", "With spin–orbit coupling a gap in r²SCAN+rVV10 is usually too narrow, so it needn't be nearer the real one than the gap without."], "caution": "Some of these results are doubtful; see the notes after them.", "structure": {"cell": {"a": 3.65, "c": 10.024}, "sites": [["Sc", "2d", "1/3", "2/3", 0.1177], ["C", "1a", 0, 0, 0], ["I", "2d", "1/3", "2/3", 0.6792]], "relaxed_in": "r²SCAN+rVV10", "starting_structure": "a calculated one from the Alexandria database"}, "values": {"refractive_index_at_long_wavelengths": 2.9, "electronic_permittivity": 8.43, "refractive_index_at_589_nm": 3.77, "refractive_index_at_589_nm_by_polarisation": {"across c": 4.06, "along c": 3.24}, "birefringence_at_long_wavelengths": 0.299, "birefringence_at_589_nm": 0.82, "abbe_number": null, "onset_of_direct_absorption_at_1_per_μm_eV": 1.97, "onset_above_band_gap_eV": 1.23, "onset_of_direct_absorption_at_10_per_μm_eV": 1.97, "direct_absorption_at_589_nm_per_μm": 21, "efficiency_of_an_ideal_solar_cell_0.5_μm_thick_by_direct_absorption_percent": 6.0}, "ground_state": {"method": "r²SCAN+rVV10", "program": "dft", "energy_above_hull_meV_per_atom": 24, "magnetic_order": "none"}, "notes_on_the_results": {"notes": ["Every transition is moved up by 0.57 eV, which makes the least direct gap 1.97 eV, as in HSE06. The band gap in HSE06 is 0.74 eV, and without phonons nothing is absorbed between the two.", "The transition across r²SCAN+rVV10's least direct gap, at L, is allowed: its Kane energy 2|p|²/m is 1.56 eV, as a mean over polarisations (2.3 across c and 0.00 along c).", "Some polarisation reaches 1 per μm at 1.97 eV, and at 2.09 eV all of them do, a spread of 0.11 eV. By axis, it is first reached at 1.97 eV across c and 2.09 eV along c.", "Up to 9 eV, the mean ε₂, smoothed by 0.1 eV, has peaks of 10 at 2.4 eV, 9.7 at 5.1 eV, 7.0 at 5.9 eV and 7.3 at 6.8 eV.", "Light of 589 nm lies above the direct gap, so the index there is the real part of a complex one, which we haven't tested and which can change fast with the wavelength. The mean index doesn't rise from 656 nm to 486, where it is 3.80 and 2.49, so it has no Abbe number.", "Sunlight (AM1.5G) offers 58.2 mA/cm² above the band gap of 0.74 eV, of which a film 500 nm thick on a mirror, with no reflection at its front, absorbs 15.3 by direct transitions. With only the radiative loss of a perfect absorber with that gap, a film's efficiency would be 6.0%. With so indirect a gap a real film also absorbs with a phonon's help, as silicon does, and could be far more efficient.", "Spin–orbit coupling, which is left out, narrows the band gap by 0.35 eV, but hardly changes the least direct one. A solar cell's efficiency could be far from this one.", "The onsets share the error of HSE06's gap. In our tests on 27 semiconductors to which it gave under 1 eV, HSE06 missed the measured gap by 0.2 eV on average.", "The remaining notes are on the crystal's structure and ground state.", "In r²SCAN+rVV10, a gap as narrow as this crystal's is often half the real one, or less.", "Spin–orbit coupling takes the ground state's density of states at the Fermi level from 0.00 to 0.05 per eV per atom."]}, "run_times": {"this_property": ["HSE06 single point with band energies (5 atoms, 144 k-points, bands at 3 k-points): 31 s on 16 vCPUs (Intel Xeon).", "r²SCAN+rVV10 single point with independent-particle optics (5 atoms, 400 k-points, 63 bands, k·p interpolation between the k-points): 48 s on 4 vCPUs (Intel Xeon).", "r²SCAN+rVV10 single point with independent-particle optics (5 atoms, 400 k-points, 1 k-point for the optics, 19 empty bands): 18 s on 4 vCPUs (Intel Xeon).", "Together these used 13 vCPU-minutes."]}}